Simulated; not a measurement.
{"formula": "CaNb2O4", "space_group": "Pbcm", "property": "point defect", "of": {"defect": "O vacancy", "site": ["O", "4d", 0.4941, 0.6402, 0.25]}, "method": {"name": "r²SCAN supercell at one k-point, searched from several starting structures in PBEsol, relaxed in VASP, given its energies by single points in our DFT code, corrected for its size, and set against HSE06's band edges, with VASP's changes of energy in a larger supercell of 224 atoms", "program": "VASP 6.6.1 for the supercells' structures, with our DFT code for their energies, our DFT code for the band edges and the permittivity, and pydefect 0.10.1 for the correction", "known_error": "Seven anion vacancies' levels were 0.6 eV from measured ones on average; formation energies were 0.5 eV off for Schottky and Frenkel pairs, nearly all in halides, and a like calculation of neutral oxygen vacancies was 0.8 eV off; those tests had no larger supercell. All those tests but the oxygen vacancies' had VASP's energies for the supercells, and not our DFT code's. The cells weren't relaxed again in our DFT code, which would usually change the energies only slightly. A capture's relaxation and emission peak are more sensitive to that."}, "notes": ["O₂ is taken as no richer than at 1000 K and 1 bar, and all else is at 0 K.", "The remaining notes are on the crystal's structure and ground state.", "The gap in r²SCAN is typically 20 to 30% too narrow, by our tests."], "caution": "Some of these results are doubtful; see the notes after them.", "structure": {"cell": {"a": 5.058, "b": 11.898, "c": 5.844}, "sites": [["Ca", "4d", 0.1915, 0.0037, 0.25], ["Nb", "4c", 0.3439, 0.25, 0], ["Nb", "4d", 0.1597, 0.7464, 0.25], ["O", "4d", 0.4861, 0.8565, 0.25], ["O", "4d", 0.4941, 0.6402, 0.25], ["O", "8e", 0.0074, 0.1379, 0.5043]], "relaxed_in": "r²SCAN", "starting_structure": "a measured one from the Crystallography Open Database"}, "values": {"host_band_gap_eV": 2.08, "stable_charges": [0, -1, -2], "transition_levels": [{"charges": "0/-1", "above_valence_band_eV": 1.53, "below_conduction_band_eV": 0.55}, {"charges": "-1/-2", "above_valence_band_eV": 2.08, "below_conduction_band_eV": 0.0}], "formation_energy_with_fermi_level_at_valence_band_top_eV": {"0": 1.26, "-1": 2.8, "-2": 4.88}, "formation_energy_with_fermi_level_in_mid_gap_eV": 1.26, "growth_for_these_energies": {"favours_the_defect": "most", "chemical_potentials_from_elements_at_0_K_eV": {"O": -4.68}, "in_equilibrium_with": ["elemental Nb", "solid CaO from the Materials Project"]}, "opposite_growth": {"chemical_potentials_from_elements_at_0_K_eV": {"O": -3.83}, "in_equilibrium_with": ["solid CaNb₂O₆ from the Materials Project"], "adds_to_formation_energy_eV": 0.86}, "unpaired_electrons": {"0": 0, "-1": 1, "-2": 0}, "capture_of_a_carrier": {"charge_before": -1, "captures": "hole", "zero_phonon_line_eV": 1.53, "relaxation_energy_eV": 0.28, "mean_phonon_energy_meV": 54, "huang_rhys_factor": null, "classical_barrier_to_nonradiative_capture_eV": null, "emission_peak_if_radiative_eV": 1.26, "emission_width_at_300_K_eV": 0.33}}, "ground_state": {"method": "r²SCAN", "program": "our DFT code", "energy_above_hull_meV_per_atom": 0, "magnetic_order": "none"}, "notes_on_the_results": {"notes": ["Charges from +2 to −2 were calculated, in a supercell of 112 atoms whose images lie 11.7 Å apart. There, at one mean-value k-point, away from Γ, VASP relaxed 30 defect structures with PBEsol, and then, with r²SCAN, the best at each charge that the defect held. A relaxation stops, often at its first step in the second functional, once it is predicted to gain under 4 meV more in the first or 8 meV in the second, and that gain is counted. One that runs out of steps may have up to 50 meV left. The size correction (after Kumagai and Oba) uses a static permittivity of 7.8 to 14.0 by axis. Each of three sites of O had its own search through the charges. The numbers here are for the site O2, on which the defect costs least in r²SCAN, to within 0.1 eV, in mid-gap.", "Aligned by the mean electrostatic potential, HSE06's valence-band top lies 0.28 eV below r²SCAN's, and its conduction-band bottom 0.32 eV above r²SCAN's, whose gap is 1.49 eV with the supercell's settings. Unless it is said below, a deep level stays put while those edges move, so its depth changes by that edge's shift.", "The formation energies and levels are from single points in our DFT code with r²SCAN, at the same k-point, on the structures that VASP relaxed: the perfect cell's and the defect's at charges of 0, −1 and −2. The elements' energies are our DFT code's too, as the chemical potentials are. The structures, the spins, the orbitals that decide which states count, the changes in the larger supercell and the relaxation that follows a capture are VASP's. So are r²SCAN's own gap and band edges above. Any other structure's energy is VASP's, plus the two codes' difference at the nearest of those charges.", "With r²SCAN, VASP also relaxed the states that are stable or nearly so in a larger supercell, of 224 atoms whose images lie 15.5 Å apart, and corrected them likewise. That changed their energies by +0.01 eV at 0, −0.03 eV at −1 and −0.04 eV at −2. The results include those changes, while the structures, the relaxation that follows a capture and any other state's energy are the first cell's. Counting from the valence-band top, the first cell alone gave (0/−1) at 1.57 eV.", "At a charge of 0, its 3 nearest Nb (at first 2.12 Å away) move by under 0.05 Å on average, its nearest Ca (at first 2.27 Å away) moves by under 0.05 Å on average, and its nearest O (at first 2.57 Å away) moves by under 0.05 Å on average. At a charge of −1, with one unpaired electron and 64% of the atoms' spin on two Nb, its 3 nearest Nb (at first 2.12 Å away) move by under 0.05 Å on average, its nearest Ca (at first 2.27 Å away) moves about 0.05 Å inwards, and its nearest O (at first 2.57 Å away) moves by under 0.05 Å on average. At a charge of −2, its 3 nearest Nb (at first 2.12 Å away) move about 0.05 Å inwards, its nearest Ca (at first 2.27 Å away) moves about 0.15 Å inwards, and its nearest O (at first 2.57 Å away) moves by under 0.05 Å on average.", "At a charge of −1 the defect can capture a hole from the valence-band top, which frees 1.53 eV. The atoms then move, by 1.4 amu^½ Å in mass-weighted distance, and give 0.28 eV to phonons, so the emission peaks at 1.26 eV. Of that relaxation, 0.07 eV is the correction for the cell's size, mostly for the ions' polarisation beyond it. The motion and its forces are only those within the cell. By the forces that set off that motion, the phonons' mean energy is 54 meV. That makes the band 0.29 eV wide at half its height in the cold, and 0.33 eV at 300 K. The classical barrier to capture and the Huang–Rhys factor are too sensitive to the small forces that were left on the initial structure to be given. Any error in HSE06's gap passes into these energies. Stiff modes rule the phonons' mean energy, so a Huang–Rhys factor made from it would be a lower bound. In our tests in GaN, this method's emission peaks were 0.15 to 0.9 eV too low.", "That near the conduction-band bottom, and at so high a charge, (−1/−2) may not lie in the gap at all, given the error of the correction for the cell's size.", "The levels on the other sites are only for information, and are from r²SCAN's energies in the first supercell, counted from HSE06's valence-band top. On O1 it costs 0.04 eV more in mid-gap, and has (0/−1) at 1.55 eV. On O3 it costs 0.32 eV more in mid-gap, and has (0/−1) at 1.57 eV.", "The level (−1/−2) lies inside r²SCAN's own conduction band, and would leave the gap if it moved with that edge to HSE06's. An element's sites are numbered in the order in which the structure lists them."]}, "run_times": {"this_property": ["Our DFT code, r²SCAN single point, 5 runs: from 13 s (28 atoms, 24 k-points) to 2.2 min (111 atoms, 1 k-point, spin-polarised, charged cell) on 4 vCPUs, summing to 5.3 min.", "Our DFT code, HSE06 single point with band energies (28 atoms, 24 k-points, bands at 6 k-points): 2.9 min on 16 vCPUs (AMD EPYC).", "Our DFT code, r²SCAN single point with band energies (28 atoms, 64 k-points, bands at 4 k-points): 30 s on 4 vCPUs (AMD EPYC).", "Our DFT code, r²SCAN DFPT Γ-point phonons, permittivity and Born charges with their ground state (28 atoms, 48 k-points, further k-points of its own for the field's response): 2.2 min on 16 vCPUs (AMD EPYC).", "pydefect, finite-size charge corrections, 33 runs: 2 to 4 s each on 4 vCPUs, summing to 77 s.", "Its runs, timed or not, include those on the perfect crystal, and any on an element, but not those behind its hull of competing phases."]}}